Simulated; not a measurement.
{"material": "amorphous SiO₂/largely crystalline HfO₂ with an oxide layer of 75% Ti and 25% Ce", "family": "dipole layers between amorphous silica and largely crystalline hafnia", "design": {"dopant": "Ti", "codopant": "Ce", "share": 25}, "added_cations_1e14_per_cm2": {"Ce": 1.81, "Ti": 5.44}, "method": "Learned potentials made this structure. NEP89 quenched the two films, and PET-MAD relaxed them, and then, with every mass set to 25 u, melted the middle of the stack at 5000 K, held it at 3200 K for 4.5 ps, cooled it to 1400 K in 9 ps and then to 100 K, and relaxed it. r²SCAN at 500 eV (PAW, Γ point, dipole correction) then relaxed it for up to 12 steps, towards 0.12 eV/Å. Atoms tagged 0 stayed where the potentials put them, and those tagged 2 moved as one body. The undoped stacks' and crystalline oxides' values were calculated beforehand in the DFT code, with the same PAW files. A threshold shift is the vacuum step of a blank, which is the same stack with a layer of HfO₂, less this stack's.", "check_against_measurements": "This method missed its check: for six elements, differences between mean shifts were 0.32 V off, where 0.25 was allowed and predicting no change gives 0.44. That supports a large change's direction, and not its size. The other quantities are unchecked. No measured shift was compared for Ce. Measured with Ti alone, in other stacks: about +0.25 V for 1 nm of its oxide (Maeng et al., Applied Physics Letters 96, 082905, 2010).", "limits": "There is no silicon channel, gate metal or fixed charge, and the layer was put at the interface by hand. The potentials have no explicit long-range electrostatics. PET-MAD's energies favour large dipoles more than r²SCAN's do, so it probably exaggerates differences between layers. The slab's free faces can set its gap. The melt's height is fixed by an assumed volume for each oxide, which the added thickness mostly repeats.", "note": "This is one small glass. Its step scatters from glass to glass by 0.6 to 1.2 V, depending on the layer, so only the mean of many is a prediction. A state's shares are as the DFT code divides it among the atoms, and another division would give other shares.", "zero_of_the_shifts": "The blank only adds HfO₂ to HfO₂, which should shift nothing, yet its vacuum step lies 0.26 ± 0.05 V from that of the stack with no layer, for an unknown cause. So the zero of these shifts is unsure by about that much, and those from the blank were mostly more negative than the measured ones.", "threshold_shift_of_all_cells_V": {"mean": -0.278, "standard_error": 0.061, "cells": 122, "mean_from_the_stack_with_no_layer": -0.015}, "r2SCAN": {"vacuum_step_hafnia_less_silica_eV": -1.901, "slab_gap_eV": 1.994, "highest_filled_state_shares": {"O": 0.94, "Si": 0.02, "Hf": 0.0, "Ti": 0.03, "Ce": 0.01}, "lowest_empty_state_shares": {"O": 0.04, "Si": 0.0, "Hf": 0.0, "Ti": 0.0, "Ce": 0.96}, "threshold_shift_V": 0.484, "largest_force_left_eV_per_angstrom": 0.064, "dopants": {"Ce": {"effective_coordination_number": 5.02, "oxygen_bond_angstrom": 2.218, "share_of_its_oxygens_on_Si": 0.45, "share_of_its_oxygens_on_Hf": 0.36}, "Ti": {"effective_coordination_number": 4.24, "oxygen_bond_angstrom": 1.854, "share_of_its_oxygens_on_Si": 0.48, "share_of_its_oxygens_on_Hf": 0.3}}, "Si_O_Si_bridges": 41, "oxygens_on_one_Si": 14, "O_O_bonds": 0}, "structure_from_the_learned_potentials": {"cell_angstrom": [10.5, 10.5, 29.0], "elements": "O O O O O O Si O O O O O Si Si O O Si O O Si O O Si Si O O O Si O Si Si O O O O O Si O O O Si O O Si Si Si O Si Si Si Si Si O O Si Si O O O O O Si O O Si O O O O O O O Hf O Hf Hf O Hf Hf Hf O Hf O O O O O O O Hf Hf O Hf Hf O O O O Hf O O O Hf O O O O Hf O O O O O Hf O O O Hf Hf Hf O Hf O O O Hf Hf O O O O O O O O O O Hf Hf O O O Hf O O O Ti O Ti Ti Ti O Ce O O O O O O O O Ti O Ti O Ce O O", "tags": "110111010000111101000011111101010110011010100010111110011111100110000001211121212222122121212111212211212112111221112111122221221122122221211122111111111111111111111111", "positions_angstrom": [[10.495, 5.876, 11.181], [3.005, 1.894, 12.578], [5.738, 10.232, 6.246], [4.805, 4.305, 12.932], [3.552, 4.104, 17.893], [3.253, 0.022, 10.692], [6.43, 6.566, 7.474], [0.343, 8.366, 11.948], [1.25, 0.537, 7.359], [0.655, 1.933, 5.239], [3.642, 8.702, 6.684], [6.142, 5.999, 8.996], [6.114, 3.339, 13.075], [5.149, 6.909, 9.986], [10.055, 1.356, 9.036], [4.556, 10.249, 12.939], [0.728, 7.141, 7.875], [2.327, 1.964, 9.312], [9.621, 7.134, 5.328], [8.644, 1.46, 8.213], [10.139, 5.967, 7.633], [3.02, 0.403, 5.566], [4.449, 5.878, 12.866], [5.594, 7.458, 15.115], [4.897, 8.924, 15.197], [7.081, 4.19, 14.109], [6.02, 8.144, 10.531], [10.059, 1.925, 12.467], [0.461, 9.756, 5.133], [2.966, 6.5, 15.427], [0.999, 1.764, 8.396], [4.421, 6.228, 11.285], [2.16, 6.698, 7.223], [0.932, 7.457, 9.447], [5.066, 1.792, 10.014], [4.944, 6.432, 6.76], [1.363, 0.512, 5.742], [7.622, 2.256, 9.233], [6.714, 2.919, 11.634], [7.773, 0.113, 7.987], [3.7, 1.069, 9.527], [8.379, 9.39, 5.817], [5.689, 1.999, 13.864], [7.14, 9.61, 6.874], [4.124, 10.233, 6.623], [3.674, 7.267, 7.395], [8.193, 2.21, 15.854], [10.28, 2.947, 6.223], [10.391, 7.433, 10.689], [0.438, 9.79, 12.687], [2.088, 2.874, 13.51], [6.661, 1.746, 10.469], [10.142, 3.224, 11.504], [0.056, 8.493, 7.28], [9.87, 8.713, 5.827], [3.195, 0.301, 12.282], [10.098, 9.948, 14.089], [7.918, 8.109, 12.651], [1.705, 4.249, 12.697], [5.619, 6.776, 13.603], [4.463, 0.756, 16.037], [9.252, 5.818, 6.276], [8.962, 2.128, 6.761], [7.11, 7.43, 15.56], [0.171, 4.627, 12.195], [9.746, 4.379, 5.632], [3.961, 7.389, 8.99], [6.796, 8.162, 7.537], [7.65, 5.815, 6.682], [4.055, 0.388, 8.117], [0.745, 3.134, 7.539], [2.016, 9.977, 13.034], [5.177, 6.613, 22.336], [5.171, 4.161, 19.92], [5.275, 0.3, 18.572], [8.658, 5.54, 18.293], [5.177, 2.729, 23.81], [6.946, 8.208, 19.711], [3.427, 4.025, 23.44], [1.574, 0.408, 18.534], [1.677, 2.73, 23.812], [6.928, 9.276, 23.437], [10.427, 0.246, 22.051], [6.927, 2.775, 21.855], [10.035, 7.243, 14.976], [5.18, 7.981, 23.808], [5.177, 10.422, 23.862], [4.567, 6.476, 16.001], [3.425, 2.774, 21.855], [1.598, 5.576, 18.292], [3.427, 9.276, 23.437], [8.669, 9.38, 19.92], [6.925, 4.025, 23.44], [10.404, 3.05, 19.716], [6.869, 9.592, 18.168], [8.624, 4.165, 19.859], [3.427, 0.247, 22.048], [7.155, 0.264, 10.962], [8.675, 6.612, 22.338], [10.431, 8.026, 21.851], [1.811, 9.398, 19.875], [6.899, 1.566, 18.271], [10.428, 9.273, 23.439], [1.72, 1.653, 20.193], [3.428, 5.498, 22.051], [10.487, 9.577, 18.264], [5.154, 1.604, 20.174], [1.677, 6.611, 22.335], [3.418, 1.592, 18.183], [10.412, 4.398, 18.154], [8.961, 8.039, 10.193], [8.678, 7.98, 23.809], [8.677, 10.422, 23.867], [6.947, 2.982, 19.72], [8.656, 1.645, 20.171], [5.378, 3.391, 16.122], [10.428, 2.773, 21.858], [8.635, 0.298, 18.437], [10.426, 8.169, 19.752], [3.425, 3.002, 19.735], [1.769, 10.485, 16.461], [5.178, 1.362, 22.337], [3.428, 8.025, 21.853], [1.677, 5.171, 23.863], [5.177, 5.171, 23.864], [5.174, 5.585, 18.478], [1.677, 1.362, 22.339], [8.678, 2.731, 23.812], [8.733, 6.858, 20.107], [6.894, 4.25, 17.999], [8.674, 5.171, 23.866], [6.926, 5.498, 22.05], [1.597, 6.857, 20.145], [6.931, 8.026, 21.852], [1.677, 7.98, 23.806], [6.93, 0.25, 22.049], [1.678, 10.421, 23.865], [3.441, 8.157, 19.77], [10.426, 4.025, 23.441], [3.692, 9.42, 17.966], [5.19, 6.835, 20.187], [1.752, 4.153, 19.818], [8.679, 1.363, 22.341], [10.425, 5.498, 22.052], [0.654, 2.123, 13.687], [10.456, 0.518, 11.725], [3.342, 9.612, 16.205], [6.872, 6.762, 18.282], [8.627, 0.696, 14.791], [3.828, 2.738, 16.451], [7.299, 3.716, 15.987], [3.423, 6.689, 18.386], [0.058, 8.754, 16.082], [10.432, 6.955, 18.052], [3.156, 6.227, 13.822], [10.429, 1.592, 18.314], [9.011, 10.32, 16.449], [2.769, 3.012, 14.991], [2.414, 8.051, 15.66], [9.735, 4.955, 13.454], [5.148, 9.376, 20.006], [5.464, 0.306, 14.391], [8.675, 1.697, 13.234], [7.565, 8.881, 11.112], [1.984, 5.598, 16.285], [8.307, 6.362, 14.07], [8.436, 5.133, 16.24], [7.152, 10.266, 14.476]]}, "structure_after_r2SCAN": {"cell_angstrom": [10.5, 10.5, 29.0], "elements": "O O O O O O Si O O O O O Si Si O O Si O O Si O O Si Si O O O Si O Si Si O O O O O Si O O O Si O O Si Si Si O Si Si Si Si Si O O Si Si O O O O O Si O O Si O O O O O O O Hf O Hf Hf O Hf Hf Hf O Hf O O O O O O O Hf Hf O Hf Hf O O O O Hf O O O Hf O O O O Hf O O O O O Hf O O O Hf Hf Hf O Hf O O O Hf Hf O O O O O O O O O O Hf Hf O O O Hf O O O Ti O Ti Ti Ti O Ce O O O O O O O O Ti O Ti O Ce O O", "tags": "110111010000111101000011111101010110011010100010111110011111100110000001211121212222122121212111212211212112111221112111122221221122122221211122111111111111111111111111", "positions_angstrom": [[10.514, 5.84, 11.146], [3.103, 1.833, 12.524], [5.738, 10.232, 6.246], [4.831, 4.249, 12.889], [3.605, 3.987, 17.785], [3.259, -0.024, 10.64], [6.43, 6.566, 7.474], [0.429, 8.301, 11.931], [1.25, 0.537, 7.359], [0.655, 1.933, 5.239], [3.642, 8.702, 6.684], [6.142, 5.999, 8.996], [6.156, 3.307, 13.016], [5.158, 6.912, 9.964], [10.052, 1.352, 9.036], [4.682, 10.198, 12.817], [0.728, 7.141, 7.875], [2.326, 1.963, 9.314], [9.621, 7.134, 5.328], [8.644, 1.46, 8.213], [10.139, 5.967, 7.633], [3.02, 0.403, 5.566], [4.49, 5.824, 12.793], [5.673, 7.384, 15.007], [4.978, 8.851, 15.086], [7.145, 4.164, 14.016], [6.043, 8.13, 10.525], [10.175, 1.863, 12.374], [0.461, 9.756, 5.133], [3.037, 6.432, 15.339], [0.999, 1.764, 8.396], [4.441, 6.178, 11.227], [2.16, 6.698, 7.223], [0.967, 7.45, 9.437], [5.064, 1.782, 10.017], [4.944, 6.432, 6.76], [1.363, 0.512, 5.742], [7.61, 2.275, 9.192], [6.762, 2.922, 11.576], [7.773, 0.113, 7.987], [3.697, 1.066, 9.514], [8.379, 9.39, 5.817], [5.779, 1.954, 13.8], [7.14, 9.61, 6.874], [4.124, 10.233, 6.623], [3.674, 7.267, 7.395], [8.301, 2.166, 15.751], [10.28, 2.947, 6.223], [10.429, 7.402, 10.668], [0.561, 9.736, 12.635], [2.181, 2.836, 13.42], [6.668, 1.747, 10.425], [10.245, 3.163, 11.41], [0.056, 8.493, 7.28], [9.87, 8.713, 5.827], [3.285, 0.24, 12.226], [10.207, 9.894, 14.024], [7.953, 8.161, 12.612], [1.796, 4.205, 12.597], [5.688, 6.711, 13.496], [4.527, 0.684, 15.903], [9.252, 5.818, 6.276], [8.962, 2.128, 6.761], [7.186, 7.339, 15.453], [0.249, 4.566, 12.118], [9.746, 4.379, 5.632], [3.961, 7.389, 8.99], [6.796, 8.162, 7.537], [7.65, 5.815, 6.682], [4.055, 0.388, 8.117], [0.745, 3.134, 7.539], [2.136, 9.908, 13.022], [5.268, 6.439, 22.21], [5.256, 4.006, 19.79], [5.367, 0.157, 18.46], [8.751, 5.402, 18.199], [5.267, 2.555, 23.683], [7.031, 8.059, 19.589], [3.517, 3.851, 23.313], [1.667, 0.266, 18.424], [1.768, 2.555, 23.685], [7.019, 9.102, 23.31], [10.518, 0.072, 21.924], [7.017, 2.601, 21.728], [10.104, 7.176, 14.838], [5.27, 7.807, 23.681], [5.267, 10.247, 23.735], [4.642, 6.401, 15.888], [3.516, 2.6, 21.728], [1.682, 5.44, 18.182], [3.518, 9.101, 23.31], [8.761, 9.221, 19.803], [7.015, 3.851, 23.313], [10.494, 2.905, 19.596], [6.96, 9.451, 18.063], [8.712, 4.009, 19.756], [3.518, 0.073, 21.921], [7.183, 0.275, 10.917], [8.766, 6.437, 22.211], [10.521, 7.852, 21.724], [1.9, 9.243, 19.761], [6.984, 1.425, 18.149], [10.518, 9.099, 23.312], [1.814, 1.494, 20.077], [3.519, 5.324, 21.924], [10.579, 9.448, 18.154], [5.242, 1.446, 20.055], [1.767, 6.437, 22.208], [3.512, 1.472, 18.064], [10.497, 4.266, 18.051], [8.995, 7.999, 10.191], [8.768, 7.806, 23.682], [8.767, 10.248, 23.74], [7.036, 2.833, 19.598], [8.748, 1.486, 20.048], [5.46, 3.334, 16.04], [10.518, 2.599, 21.731], [8.725, 0.156, 18.334], [10.518, 8.023, 19.627], [3.51, 2.856, 19.619], [1.844, 10.403, 16.346], [5.269, 1.188, 22.21], [3.519, 7.85, 21.726], [1.767, 4.997, 23.736], [5.267, 4.997, 23.737], [5.261, 5.441, 18.356], [1.768, 1.187, 22.212], [8.769, 2.556, 23.686], [8.824, 6.701, 19.988], [7.0, 4.117, 17.9], [8.764, 4.997, 23.739], [7.016, 5.323, 21.923], [1.683, 6.698, 20.019], [7.021, 7.852, 21.725], [1.767, 7.806, 23.68], [7.02, 0.075, 21.923], [1.768, 10.246, 23.738], [3.533, 8.017, 19.646], [10.517, 3.851, 23.315], [3.756, 9.317, 17.849], [5.28, 6.678, 20.063], [1.84, 4.001, 19.704], [8.77, 1.188, 22.214], [10.515, 5.323, 21.925], [0.747, 2.09, 13.608], [10.622, 0.46, 11.653], [3.421, 9.548, 16.082], [6.954, 6.624, 18.164], [8.725, 0.651, 14.706], [3.915, 2.655, 16.345], [7.39, 3.664, 15.876], [3.515, 6.557, 18.27], [0.146, 8.661, 15.966], [10.518, 6.829, 17.929], [3.201, 6.192, 13.732], [10.529, 1.462, 18.196], [9.108, 10.245, 16.348], [2.866, 2.991, 14.895], [2.489, 7.975, 15.579], [9.809, 4.849, 13.386], [5.234, 9.225, 19.886], [5.563, 0.244, 14.289], [8.785, 1.604, 13.121], [7.592, 8.893, 11.065], [2.057, 5.516, 16.18], [8.377, 6.308, 13.919], [8.522, 5.057, 16.147], [7.248, 10.208, 14.428]]}, "run_times": ["melt and quench of 2 cells with the learned potential PET-MAD, 64 runs (168 atoms): 2,931 to 5,860 s each on 4 vCPUs (AMD EPYC).", "r²SCAN relaxation, 128 runs (168 atoms): 215 to 11,271 s each on 16 vCPUs (AMD EPYC, Intel Xeon).", "HSE06 single point, 4 runs (168 atoms): 455 to 694 s each on 16 vCPUs (AMD EPYC)."]}